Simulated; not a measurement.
{"formula": "Ru5Pt", "space_group": "P-62m", "property": "plasma frequency and Fermi velocity", "method": {"name": "r²SCAN", "program": "The DFT code and BoltzTraP2 26.3.1", "known_error": "In our tests on 28 metals, its plasma frequencies missed the measured ones by 13% in the median and were mostly too high, most of all in the magnets Fe and FeSn, at 1.7 and 2.6 times the measured."}, "notes": ["BoltzTraP2 interpolated the bands from 3234 irreducible k-points. The sums over the Fermi surface are at 300 K, without spin–orbit coupling. The plasma frequency is Drude's, unscreened. All electrons are taken to have one mean free path λ, which isn't calculated. Correlations that make electrons heavier are left out."], "structure": {"cell": {"a": 4.705, "c": 4.307}, "sites": [["Ru", "2c", "1/3", "2/3", 0], ["Ru", "3g", 0.3401, 0, 0.5], ["Pt", "1a", 0, 0, 0]], "relaxed_in": "r²SCAN", "starting_structure": "a calculated one from the Alexandria database"}, "values": {"plasma_frequency_eV": 5.1, "rms_fermi_velocity_1e5_m_per_s": 4.42, "resistivity_times_mean_free_path_1e-16_ohm_m2": 9.11, "lowest_plasma_frequency_eV": 4.26, "highest_plasma_frequency_eV": 6.46, "resistivity_times_mean_free_path_along_best_axis_1e-16_ohm_m2": 5.86, "resistivity_times_mean_free_path_along_worst_axis_1e-16_ohm_m2": 12.6}, "ground_state": {"method": "r²SCAN", "program": "dft", "energy_above_hull_meV_per_atom": 19, "magnetic_order": "none"}, "notes_on_the_results": {"notes": ["The plasma frequency is 4.26 eV in the ab plane and 6.46 along c, with a root mean square of 5.10. On their own k-mesh, these sums have 0.70 states per eV and atom at the Fermi level.", "The resistivity times λ is 12.6 × 10⁻¹⁶ Ω m² in the ab plane and 5.86 along c, with a harmonic mean of 9.11."]}, "run_times": {"this_property": ["r²SCAN single point with band energies, 6 runs (6 atoms, 9×9×9 k-mesh): from 15 s (bands at 84 k-points) to 36 s (bands at 320 k-points) on 4 vCPUs (AMD EPYC), summing to 3.2 min.", "r²SCAN single point with band energies, 5 runs (6 atoms, 9×9×9 k-mesh): from 10 s (bands at 484 k-points) to 20 s (bands at 1,280 k-points) on 16 vCPUs (AMD EPYC), summing to 76 s.", "BoltzTraP2, band interpolation and Boltzmann transport, 4 runs (6 atoms): from 9 s (7 bands, 192 irreducible k-points) to 25 s (8 bands, 1,280 irreducible k-points) on 4 vCPUs (AMD EPYC), summing to 58 s.", "BoltzTraP2, band interpolation and Boltzmann transport (6 atoms, 8 bands, 3,234 irreducible k-points): 73 s on 32 vCPUs (AMD EPYC).", "Together these used 76 vCPU-minutes."]}}